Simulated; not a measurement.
{"formula": "Mn4Fe2Sb3", "space_group": "P-4m2", "property": "relaxed structure and formation energy", "method": {"name": "r²SCAN", "program": "dft", "known_error": "On magnetic metals in our tests, it missed measured formation enthalpies by 0.08 eV per atom and volumes by 2% on average. Its competing phases and elements may have used any of our builds. Put on one zero, their energies agreed within 0.13 meV per atom in nine of ten, but about one magnetic run in fifty ended in another state."}, "notes": ["The values with spin–orbit coupling rest on a further run, with no atom moved and the spins started along c. All the others leave it out.", "The hull is built from a list of measured and predicted phases of these elements, in the same method. Most of those were relaxed by a learned potential and then loosely by DFT, which in a few left the potential's cell as it was.", "In our tests the cohesive energies of 22 transition metals missed by 0.4 eV per atom on average, and a compound carries its elements' errors in proportion.", "The states at the Fermi level are averaged over about 0.1 eV.", "A label such as Mn1 counts that element's sites, in the structure's order.", "Our list of phases has no other structure of this formula, so none was compared.", "r²SCAN puts the magnetic metals Cr, Fe and Co too low in energy beside many of their compounds, so one that has been made can seem unstable, most of all where that element is among its competing phases. In our tests, the formation energies of CoSb, Co₂P, Zr₂Co, HfCo₂, FeGe, FeSi and Cr₃Si lay about 0.1 to 0.2 eV per atom above measured ones, but those of Pt's alloys with Cr or Fe (CrPt₃, FePt, FePt₃ and Fe₃Pt) lay about as far below.", "In square sheets of Fe in tetrahedra, r²SCAN gives moments that are too large, and often a gap. Real crystals with such sheets are mostly metals, with smaller moments or, as in FeSe and LiFeAs, no magnetic order.", "r²SCAN can give a metal moments that are too large, or that the real one lacks, and can choose the wrong order.", "r²SCAN's large moments on Mn made several metals' volumes over 5% too large in our tests."], "caution": "Some of these results are doubtful; see the notes after them.", "values": {"formation_energy_eV_per_atom": -0.101, "energy_above_hull_meV_per_atom": 59, "cohesive_energy_eV_per_atom": 3.42, "band_gap_eV": 0.0, "states_at_fermi_level_per_eV_per_atom": 0.27, "unenhanced_sommerfeld_coefficient_mJ_per_K2_per_mol_of_atoms": 0.64, "density_g_per_cm3": 7.2, "volume_Å3_per_atom": 17.86, "magnetic_order": "antiferromagnetic", "kind_of_order_is_decided_in_this_method": false, "net_moment_μB_per_formula_unit": 0.0, "formation_energy_with_spin_orbit_eV_per_atom": -0.099, "band_gap_with_spin_orbit_eV": 0.0, "states_at_fermi_level_with_spin_orbit_per_eV_per_atom": 0.28, "dimensions_of_bonding": 3, "is_polar": false, "nearest_neighbours_Å": {"Fe–Sb": 2.7, "Mn–Sb": 2.74}, "neighbours": {"Mn1": "4 Sb at 2.74 Å, 4 Mn at 2.82 Å and 4 Fe at 2.85 Å [cuboctahedron]", "Mn2": "5 Sb (1 at 2.78 and 4 at 2.85 Å) and 4 Fe at 2.81 Å", "Mn3 and Mn4": "5 Sb at 2.79 to 2.85 Å, 2 Mn at 2.82 Å and 2 Fe at 2.82 Å", "Fe1 and Fe2": "4 Sb at 2.70 Å, 4 Mn at 2.81 Å and 4 Fe at 2.85 Å [cuboctahedron]", "Fe3": "4 Sb at 2.74 Å and 8 Mn (4 at 2.82 and 4 at 2.85 Å) [cuboctahedron]", "Sb1 and Sb2": "2 Fe at 2.74 Å and 7 Mn at 2.74 to 2.85 Å", "Sb3": "4 Fe at 2.70 Å and 5 Mn (1 at 2.81 and 4 at 2.85 Å)"}, "lowest_mixture_of_other_formulas": [{"formula": "MnSb", "space_group": "P6_3/mmc", "share_of_atoms": 0.444, "formation_energy_eV_per_atom": -0.235, "structure_is_from": "the Materials Project"}, {"formula": "Mn2Sb", "space_group": "P4/nmm", "share_of_atoms": 0.333, "formation_energy_eV_per_atom": -0.169, "structure_is_from": "the Materials Project"}, {"formula": "Fe", "share_of_atoms": 0.222}], "energy_above_that_mixture_meV_per_atom": 59}, "structure": {"cell": {"a": 4.028, "c": 19.817}, "sites": [["Mn", "2e", 0, 0, 0.3327], ["Mn", "2g", 0, 0.5, 0.0985], ["Mn", "2g", 0, 0.5, 0.4325], ["Mn", "2g", 0, 0.5, 0.7672], ["Fe", "1a", 0, 0, 0], ["Fe", "1b", 0.5, 0.5, 0], ["Fe", "2f", 0.5, 0.5, 0.3327], ["Sb", "2g", 0, 0.5, 0.2388], ["Sb", "2g", 0, 0.5, 0.5735], ["Sb", "2g", 0, 0.5, 0.9089]], "relaxed_in": "r²SCAN", "before_relaxation": {"source": "a calculated one from the Alexandria database", "space_group": "P-4m2", "cell": {"a": 3.945, "c": 18.948}, "sites": [["Mn", "2e", 0, 0, 0.3302], ["Mn", "2g", 0, 0.5, 0.0845], ["Mn", "2g", 0, 0.5, 0.4252], ["Mn", "2g", 0, 0.5, 0.7641], ["Fe", "1a", 0, 0, 0], ["Fe", "1b", 0.5, 0.5, 0], ["Fe", "2f", 0.5, 0.5, 0.3302], ["Sb", "2g", 0, 0.5, 0.231], ["Sb", "2g", 0, 0.5, 0.5714], ["Sb", "2g", 0, 0.5, 0.9107]]}}, "notes_on_the_results": {"notes": ["DFT reaches this structure both by itself and after a learned potential has taken the relaxation's first steps. No distortion of lower symmetry was looked for, except any that an order of spins or orbitals brings, so the crystal may be unstable against one.", "The formation energy is relative to antiferromagnetic δ-Mn (lower in r²SCAN than its usual form), ferromagnetic bcc Fe and rhombohedral Sb.", "The magnetic order is undecided, since the lowest states are too close to rank with confidence.", "Its electrons could fill whole bands, but these overlap the next by at least 1.34 eV."]}, "run_times": {"relaxation_and_ground_state": ["The learned potential PET-OMat, first guess at the structure, which DFT may not use (18 atoms): 16 s on 4 vCPUs (AMD EPYC).", "r²SCAN single point, 2 runs (18 atoms, 32 k-points, spin-polarised): 36 to 66 s each on 4 vCPUs (Intel Xeon).", "r²SCAN single point, 71 runs (spin-polarised): from 19 s (18 atoms, 144 k-points, light settings) to 3.2 min (18 atoms, 288 k-points) on 16 vCPUs (Intel Xeon), summing to 53 min.", "r²SCAN relaxation, 7 runs (spin-polarised): from 41 s (18 atoms, 128 k-points, 2 steps) to 3.1 min (36 atoms, 81 k-points, 5 steps) on 16 vCPUs (Intel Xeon), summing to 10 min.", "r²SCAN single point with band energies (36 atoms, 144 k-points, bands at 65 k-points, spin-polarised): 3.7 min on 16 vCPUs (Intel Xeon).", "r²SCAN single point with density of states (36 atoms, 49 k-points, 392-point k-mesh for the density of states, spin-polarised): 2.1 min on 16 vCPUs (Intel Xeon).", "r²SCAN+SOC single point with density of states (36 atoms, 49 k-points, 392-point k-mesh for the density of states): 12 min on 16 vCPUs (Intel Xeon).", "Together these used 22 vCPU-hours."]}}